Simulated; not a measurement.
{"compound": "Mg2(tBu)4", "formula": "C16H36Mg2", "g_per_mol": 277.1, "ligands_with_charges_guessed_from_their_bond_lengths": {"tBu": "C[C-](C)C, bound 2 by 1 C, 2 by 1 C to 2 metal atoms"}, "crystal": "The start is a measured structure (at 150 K, Starowieyski Kazimierz B, 2003, Organometallics; COD 4062028). As it's used here, it's in P2_1/c and is made of molecules, with 4 C16H36Mg2 in a primitive cell.", "method": "Plane-wave PAW DFT in VASP 6.6.1, at 520 eV, without spin–orbit coupling. rev-vdW-DF2 relaxed the crystal, with its cell and in its starting symmetry unless a mode at Γ proved clearly unstable, and the free molecule. r²SCAN-D4, r²SCAN+rVV10 and, in all but the dearest crystals, PBE0-D4 are single points on those structures. The compound is taken to stay this crystal and to evaporate whole: melting, other crystal forms, the loss of a ligand and decomposition weren't calculated, so a value doesn't show that it can be sublimed. Each molecule is in a cube that keeps it over 9 Å from its images, with a dipole correction. The crystal's k-mesh is 2×2×1 for its energies, in a primitive cell of 8.8×11.1×18.7 Å, and repeats over at least 10.5 Å for its relaxation. PBE0's exact exchange is cut off at 7 Å in both phases. No other size of molecule was tried in the vapour. Its vibrations weren't calculated, so it has no vapour pressure, and the crystal's stability is untested.", "known_errors": ["In a check against measurements, rev-vdW-DF2 met our marks for enthalpies and temperatures, but missed our mark for changes between like compounds. They're mostly halides, carbonyls, cyclopentadienyls and β-diketonates, with no amide or alkoxide. Some vibrations, single points and gases' shapes were redone after its first scores.", "On 69 measured crystals the enthalpy's mean error was 13% in rev-vdW-DF2, 13% in r²SCAN-D4, 19% in r²SCAN+rVV10 and 11% in PBE0-D4, with biases of +8%, +3%, +17% and +3%. Part of that is the measurements', as two of one compound differ by 13% on average, in the 39 that have several. In rev-vdW-DF2 the change between 92 like pairs was off by 14 kJ/mol (81% of its mean size), with the right sign in 40 of the 53 changes of 10 kJ/mol or more.", "On 29, the kelvins at which a measured pressure is reached were off by 8%, 12%, 8% and 12%, in that order of methods, and the pressures by a mean 1.0, 1.6, 1.0 and 1.7 powers of ten. For the 16 metal-organics, hypothetical packings included, log10 of the calculated pressure over the measured one averaged +1.2, +1.9, +0.1 and +2.4, and 9 M(acac)3's entropies of sublimation were 12 to 20% too high, which r²SCAN+rVV10's high enthalpies offset.", "Hypothetical packings were off by 24% in 25 enthalpies and 15% in 6 temperatures, in rev-vdW-DF2. The worst temperature, ZrBr4's, was off by -44%.", "A second DFT program, our DFT code, repeated 44 early crystals' static energies on the same structures. It differed by a mean 1.5% in r²SCAN+rVV10, but was always lower in rev-vdW-DF2: by 4 to 7% for compounds with carbon, and by up to 18% for halides.", "In small crystals, 680 eV (six tested) or finer grids (five) moved the static energies by 0.6% at most. Another 3 Å on the least vacuum and the mesh's least repeat (eleven) moved them by up to 0.3%, or 2% in SbI3. A larger cell for the vibrations moved six crystals' entropies by up to 1.6%, and their lowest optical modes by up to 7%, but in 39 whose first cell had forces of over 0.04 eV/Å it moved the entropy by up to 6%, and in 17 of those a low mode by 10 to 58%. ", "For a random 30 early molecules of over 35 atoms, a longer search of the gas's shapes, from another seed, gained at most 0.6 kJ/mol (0.3% of the static energy). "], "spin": {"net_unpaired_electrons": "0", "about": "No other spin of the crystal's own molecule was calculated. The monomer's spin was chosen separately."}, "sublimation": [{"change": "Mg2(tBu)4, crystal → Mg2(tBu)4, gas", "static_energy_kJ_per_mol": {"rev-vdW-DF2": 123.2, "r²SCAN-D4": 112.5, "r²SCAN+rVV10": 130.6, "PBE0-D4": 98.9, "range": "31.7 kJ/mol, 27% of their mean size"}, "enthalpy_at_298_K_kJ_per_mol_guessed_as_2RT_less": {"rev-vdW-DF2": 118.2, "r²SCAN-D4": 107.6, "r²SCAN+rVV10": 125.6, "PBE0-D4": 93.9, "range": "31.7 kJ/mol, 28% of their mean size"}}, {"change": "1/2 Mg2(tBu)4, crystal → MgC8H18 (the monomer), gas", "static_energy_kJ_per_mol": {"rev-vdW-DF2": 113.2, "r²SCAN-D4": 125.4, "r²SCAN+rVV10": 136.1, "PBE0-D4": 110.6, "range": "25.5 kJ/mol, 21% of their mean size"}, "enthalpy_at_298_K_kJ_per_mol_guessed_as_2RT_less": {"rev-vdW-DF2": 108.2, "r²SCAN-D4": 120.4, "r²SCAN+rVV10": 131.1, "PBE0-D4": 105.7, "range": "25.4 kJ/mol, 22% of their mean size"}}], "parts_of_the_first_static_energy_kJ_per_mol": {"parting_the_rigid_molecules_in_rev-vdW-DF2": 130.1, "their_relaxing_in_the_gas_in_rev-vdW-DF2": -7.0, "the_D4_term_of_r²SCAN-D4": 70.6, "the_D4_term_of_PBE0-D4": 112.7}, "in_rev-vdW-DF2": {"mean_bonds_Å": {"measured": {"Mg–C": 2.25, "Mg to Mg (bridged, and perhaps no bond)": 2.67}, "relaxed_crystal": {"Mg–C": 2.262, "Mg to Mg (bridged, and perhaps no bond)": 2.664}, "gas": {"Mg–C": 2.254, "Mg to Mg (bridged, and perhaps no bond)": 2.651}}, "crystal": {"density_g_per_cm3": 1.008, "short_contacts_between_molecules_Å": {"H···H": 2.19, "C···H": 2.82, "C···C": 3.68, "Mg···C": 3.49}, "space_group": "P2_1/c", "hall_symbol": "-P 2ybc", "cell_Å_and_degrees": [8.808, 11.071, 18.721, 90.0, 90.207, 90.0], "fractional_sites": "Mg 0.7796 0.7134 0.8650; Mg 0.5908 0.7286 0.9755; C 0.8156 0.5412 0.7372; C 0.9930 0.7144 0.7373; C 0.0341 0.5435 0.8212; C 0.3291 0.5793 0.0394; C 0.5429 0.6131 0.1232; C 0.3663 0.7809 0.0950; C 0.4481 0.7150 0.8053; C 0.9170 0.6716 0.0265; C 0.9129 0.6222 0.7852; C 0.4489 0.6711 0.0634; C 0.6288 0.8886 0.8207; C 0.9779 0.8306 0.9374; C 0.4181 0.8605 0.9052; C 0.7857 0.8716 0.0288; C 0.5358 0.7906 0.8603; C 0.8476 0.7709 0.9796; H 0.8874 0.4950 0.6963; H 0.7287 0.5929 0.7073; H 0.7564 0.4693 0.7671; H 0.9126 0.7710 0.7066; H 0.0656 0.6671 0.6972; H 0.0687 0.7760 0.7672; H 0.1101 0.5954 0.8569; H 0.1090 0.5007 0.7803; H 0.9843 0.4694 0.8528; H 0.2549 0.5522 0.0851; H 0.3820 0.4960 0.0181; H 0.2523 0.6136 0.9972; H 0.6268 0.6761 0.1467; H 0.6060 0.5324 0.1052; H 0.4683 0.5832 0.1678; H 0.2915 0.8265 0.0558; H 0.4462 0.8492 0.1163; H 0.2925 0.7538 0.1404; H 0.3756 0.6465 0.8310; H 0.5240 0.6663 0.7683; H 0.3728 0.7726 0.7719; H 0.0065 0.7089 0.0624; H 0.9702 0.5998 0.9942; H 0.8327 0.6273 0.0613; H 0.7116 0.8522 0.7813; H 0.6913 0.9494 0.8574; H 0.5535 0.9474 0.7881; H 0.9408 0.9084 0.9044; H 0.0647 0.8670 0.9750; H 0.0397 0.7673 0.9021; H 0.3489 0.9210 0.8707; H 0.4698 0.9209 0.9462; H 0.3365 0.8005 0.9327; H 0.6948 0.8419 0.0661; H 0.7426 0.9504 0.9986; H 0.8770 0.9058 0.0647"}, "gas": {"Mg2(tBu)4": {"search": "The learned potential OrbMol-v2 relaxed 24 shaken starts, with any groups turned, and no other isomer tried. DFT relaxed the shape that it has in the crystal's start, and the potential's lowest. The second ended lower, by 0.5 kJ/mol.", "ligand_atoms_at_bonding_distance": "Mg has 3 C (×2)", "dipole_D": 3.98, "structure_Å": "Mg 0.916 -0.693 0.650; Mg -0.600 0.623 -1.081; C 0.097 -2.320 3.083; C 2.556 -2.174 2.745; C 1.304 -0.214 3.627; C -3.422 1.068 -2.220; C -3.060 1.714 0.156; C -2.217 3.171 -1.678; C -1.606 -2.333 -0.577; C 1.190 2.544 0.681; C 1.239 -1.393 2.648; C -2.432 1.716 -1.247; C 0.848 -2.673 -0.898; C 2.835 0.793 -0.003; C -0.429 -1.397 -2.575; C 1.467 1.910 -1.722; C -0.312 -1.664 -1.057; C 1.427 1.368 -0.274; H 0.009 -3.216 2.444; H -0.884 -1.812 3.079; H 0.262 -2.689 4.122; H 2.571 -3.066 2.095; H 2.723 -2.538 3.785; H 3.436 -1.559 2.484; H 2.130 0.483 3.398; H 1.475 -0.574 4.667; H 0.369 0.373 3.643; H -4.391 1.619 -2.222; H -3.658 0.022 -1.957; H -3.054 1.073 -3.261; H -2.416 2.203 0.909; H -3.281 0.694 0.520; H -4.027 2.268 0.159; H -3.181 3.729 -1.678; H -1.806 3.251 -2.700; H -1.537 3.720 -1.003; H -2.487 -1.683 -0.714; H -1.564 -2.600 0.492; H -1.806 -3.271 -1.142; H 1.975 3.324 0.559; H 1.206 2.230 1.738; H 0.219 3.037 0.504; H 0.991 -3.023 0.144; H 1.818 -2.281 -1.264; H 0.651 -3.593 -1.488; H 3.613 1.573 -0.156; H 2.978 0.442 1.038; H 3.104 -0.038 -0.685; H -0.631 -2.342 -3.124; H 0.498 -0.980 -3.011; H -1.272 -0.729 -2.853; H 0.531 2.416 -2.042; H 1.707 1.128 -2.468; H 2.253 2.689 -1.826"}, "MgC8H18 (the monomer)": {"search": "The learned potential OrbMol-v2 relaxed 32 shaken starts, with its groups turned and its ligands swung about the metal. DFT relaxed the shape that it has in the crystal's start, and the potential's lowest. They ended within 0.3 kJ/mol.", "net_unpaired_electrons": 0, "ligand_atoms_at_bonding_distance": "Mg has 2 C", "dipole_D": 0.0, "structure_Å": "Mg 0.000 0.000 0.000; C 1.637 0.646 2.481; C 1.614 2.460 0.771; C -0.393 2.066 2.198; C -1.388 -2.598 -0.759; C -1.837 -0.705 -2.319; C 0.765 1.384 1.459; C -0.765 -1.384 -1.459; C 0.367 -1.868 -2.372; H 2.036 1.358 3.239; H 2.511 0.156 2.017; H 1.077 -0.126 3.036; H 2.486 2.038 0.243; H 2.013 3.180 1.522; H 1.036 3.053 0.041; H -1.046 2.644 1.521; H -0.002 2.784 2.955; H -1.029 1.347 2.743; H -2.235 -2.322 -0.107; H -0.659 -3.153 -0.144; H -1.786 -3.318 -1.510; H -2.237 -1.418 -3.076; H -1.446 0.162 -2.878; H -2.700 -0.358 -1.725; H 1.162 -2.397 -1.818; H 0.842 -1.044 -2.932; H -0.023 -2.585 -3.130"}}}, "run_times": ["r²SCAN single point on a molecule, to choose its spin, in VASP, 2 runs (27 to 54 atoms): 80 to 97 s each on 16 vCPUs (AMD EPYC).", "rev-vdW-DF2 relaxation of a crystal and its cell in VASP (216 atoms): 1,043 s on 32 vCPUs (Intel Xeon).", "single points on a crystal, up to r²SCAN+rVV10, in VASP (216 atoms): 310 s on 32 vCPUs (Intel Xeon).", "single points on a crystal, up to PBE0, in VASP (216 atoms): 1,366 s on 32 vCPUs (AMD EPYC).", "rev-vdW-DF2 single point on a molecule in its crystal's shape, in VASP (54 atoms): 120 s on 16 vCPUs (Intel Xeon).", "a search of a molecule's shapes, with the learned potential OrbMol-v2, 3 runs (27 to 54 atoms): 52 to 203 s each on 8 vCPUs (AMD EPYC, Intel Xeon).", "rev-vdW-DF2 relaxation of a molecule in VASP, 4 runs (27 to 54 atoms): 182 to 1,107 s each on 16 vCPUs (AMD EPYC, Intel Xeon).", "single points on a molecule, up to r²SCAN+rVV10, in VASP, 2 runs (27 to 54 atoms): 168 to 499 s each on 16 vCPUs (AMD EPYC).", "single points on a molecule, up to PBE0, in VASP, 2 runs (27 to 54 atoms): 91 to 187 s each on 16 vCPUs (AMD EPYC)."]}